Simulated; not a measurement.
{"material": "amorphous Y₀.₉La₀.₁O₁.₂₉N₀.₁₄ on SiGe", "family": "amorphous insulators on silicon, germanium and other cubic channels", "design": {"channel": "SiGe", "host": "Y", "guest": "La", "share": 0.1, "nitrogen": 0.1}, "what": "one periodic stack of amorphous Y₀.₉La₀.₁O₁.₂₉N₀.₁₄ and SiGe(001), with two interfaces", "formula": "La5Y43Ge44N8O76Si44", "method": "A stack is periodic, with two abrupt interfaces on SiGe(001), and has no native oxide, interlayer, hydrogen or fixed charge. The insulator has just enough extra anions to take the electrons of the faces' cut bonds. The channel is an unstrained, ordered cell of eight atoms, and not a random alloy. The insulator was melted and quenched between the faces by the learned potential PET-MAD, with every mass set to 25 u, under restraints that keep the channel whole, its back bonds free of anions, the anions apart and the film unpolarised. Then r²SCAN relaxed it for up to about eight steps at one k-point, with the channel's inner planes held, and lined up the two sides by the potentials at their atoms. The insulator's edges are medians over 6 cells of the glass alone, which PET-MAD quenched and r²SCAN relaxed. They are from PBE0 with 1/ε∞ of exact exchange, in one snapshot of PET-MAD's zero-point and 300 K vibrations. The channel's edges are HSE06's at r²SCAN's lattice, with the valence edge raised as spin–orbit coupling raises r²SCAN's. The code is our DFT code, but for the channel's lattice and spin–orbit shift and the glass's ε∞, which are VASP's.", "check_against_measurements": {"summary": "This method failed its check, against internal photoemission from one group on 12 channels and photoemission from seven groups on silicon. Between channels, a change in the insulator's conduction edge over the channel's valence edge was 0.68 eV off (root mean square), where 0.5 was allowed and predicting no change gives 0.70. A change of insulator was 0.69 eV off for electrons, against 0.64, and 0.87 for holes, against 0.92. Without silica, both were about twice as far off as predicting no change. Against internal photoemission, the conduction edges of insulators other than silica lay 0.5 eV too low on silicon, on average, and 0.5 eV too high on germanium. Barriers for holes were 0.7 eV too high on average, and Al₂O₃'s and HfO₂'s on silicon 0.9 to 2.3 eV too high. Nine of the alloy channels weren't compared, SiGe among them. The channel's gap, which the barrier for electrons subtracts, is unchecked, as are the density, the permittivity and the bonds.", "properties": {}}, "caveats": ["The potential feels no long-range field, and it sets where the ions near the interface end up, and so the interface's dipole. Melting eight pairs again in r²SCAN moved their mean barriers by up to 0.7 eV, and the standard errors leave that out.", "A stack has a gap if r²SCAN gives it over 0.3 eV at its one k-point. The others are averaged in, and the mean is unsound if they are the majority.", "By our own rule, a cell is partly crystallised if its cations' strongest Bragg peak is over half a perfect crystal's. Glassy ones have 0.15 to 0.4 of it, and some lie between.", "The hybrid's gaps of these glasses can miss those of real films by about 2 eV either way. Silica's is 9.9 eV against a measured 8.9 (Afanas'ev and Stesmans, 2000)."], "this_stack": {"electron_barrier_ev": 1.234, "hole_barrier_ev": 2.209, "r2scan_gap_at_one_k_point_ev": 1.033}, "mean_of_all_stacks": {"electron_barrier_ev": 1.751, "hole_barrier_ev": 1.691, "percent_with_a_gap": 80.0}, "partly_crystallised": false, "strongest_bragg_peak_of_the_cations": 0.393, "mean_atom_of_the_channel_faces": {"bonds_to_insulator_anions": 2.0, "bonds_to_insulator_cations": 0.0, "bonds_along_the_face": 0.0, "share_with_under_four_bonds": 0.0}, "largest_force_left_ev_angstrom": 0.35, "quench_ps": 13.8, "structure_from_learned_potential": {"lattice_angstrom": [[11.106, 0.0, 0.0], [0.0, 11.106, 0.0], [0.0, 0.0, 32.784]], "sites_fractional": [["Si", 0.0246, 0.0199, 0.421], ["Ge", 0.2391, 0.2284, 0.4204], ["Si", 0.0408, 0.5113, 0.4303], ["Ge", 0.2217, 0.7339, 0.4228], ["Si", 0.5222, 0.0147, 0.4305], ["Ge", 0.7357, 0.2354, 0.4232], ["Si", 0.5243, 0.5103, 0.4302], ["Ge", 0.737, 0.7167, 0.4271], ["Si", 0.1275, 0.3779, 0.3818], ["Ge", 0.3861, 0.1136, 0.3823], ["Si", 0.1154, 0.8717, 0.3793], ["Ge", 0.3862, 0.6264, 0.3865], ["Si", 0.6144, 0.3724, 0.3824], ["Ge", 0.8821, 0.1268, 0.3808], ["Si", 0.6189, 0.8672, 0.3871], ["Ge", 0.8902, 0.6125, 0.3851], ["Si", 0.0046, 0.254, 0.339], ["Ge", 0.2478, 0.9972, 0.3393], ["Si", 0.9968, 0.745, 0.339], ["Ge", 0.2549, 0.5039, 0.3408], ["Si", 0.5006, 0.2466, 0.3391], ["Ge", 0.7456, 0.9961, 0.3416], ["Si", 0.502, 0.7498, 0.3408], ["Ge", 0.7477, 0.4983, 0.3412], ["Si", 0.1223, 0.125, 0.2964], ["Ge", 0.3778, 0.375, 0.2964], ["Si", 0.1223, 0.625, 0.2964], ["Ge", 0.3778, 0.875, 0.2964], ["Si", 0.6223, 0.125, 0.2964], ["Ge", 0.8778, 0.375, 0.2964], ["Si", 0.6223, 0.625, 0.2964], ["Ge", 0.8778, 0.875, 0.2964], ["Si", 0.0027, 0.0, 0.2541], ["Ge", 0.2472, 0.25, 0.2541], ["Si", 0.0027, 0.5, 0.2541], ["Ge", 0.2472, 0.75, 0.2541], ["Si", 0.5027, 0.0, 0.2541], ["Ge", 0.7472, 0.25, 0.2541], ["Si", 0.5027, 0.5, 0.2541], ["Ge", 0.7472, 0.75, 0.2541], ["Si", 0.1223, 0.375, 0.2117], ["Ge", 0.3778, 0.125, 0.2117], ["Si", 0.1223, 0.875, 0.2117], ["Ge", 0.3778, 0.625, 0.2117], ["Si", 0.6223, 0.375, 0.2117], ["Ge", 0.8778, 0.125, 0.2117], ["Si", 0.6223, 0.875, 0.2117], ["Ge", 0.8778, 0.625, 0.2117], ["Si", 0.0027, 0.25, 0.1694], ["Ge", 0.2472, 0.0, 0.1694], ["Si", 0.0027, 0.75, 0.1694], ["Ge", 0.2472, 0.5, 0.1694], ["Si", 0.5027, 0.25, 0.1694], ["Ge", 0.7472, 0.0, 0.1694], ["Si", 0.5027, 0.75, 0.1694], ["Ge", 0.7472, 0.5, 0.1694], ["Si", 0.1223, 0.125, 0.127], ["Ge", 0.3778, 0.375, 0.127], ["Si", 0.1223, 0.625, 0.127], ["Ge", 0.3778, 0.875, 0.127], ["Si", 0.6223, 0.125, 0.127], ["Ge", 0.8778, 0.375, 0.127], ["Si", 0.6223, 0.625, 0.127], ["Ge", 0.8778, 0.875, 0.127], ["Si", 0.0042, 0.0025, 0.0828], ["Ge", 0.2449, 0.2506, 0.0834], ["Si", 0.0024, 0.5014, 0.0831], ["Ge", 0.2478, 0.7525, 0.0828], ["Si", 0.5026, 0.0016, 0.0828], ["Ge", 0.7489, 0.2505, 0.0828], ["Si", 0.5074, 0.4999, 0.0866], ["Ge", 0.7479, 0.7527, 0.0852], ["Si", 0.1216, 0.3787, 0.0388], ["Ge", 0.3823, 0.1332, 0.0406], ["Si", 0.122, 0.878, 0.0387], ["Ge", 0.4003, 0.6374, 0.0458], ["Si", 0.6186, 0.3769, 0.0422], ["Ge", 0.8883, 0.1358, 0.0385], ["Si", 0.6273, 0.8761, 0.0409], ["Ge", 0.8861, 0.64, 0.0425], ["Si", 0.0291, 0.2363, 0.9907], ["Ge", 0.238, 0.0221, 0.998], ["Si", 0.9803, 0.7808, 0.9946], ["Ge", 0.285, 0.4953, 0.0086], ["Si", 0.4781, 0.2799, 0.9967], ["Ge", 0.7698, 0.9892, 0.9993], ["Si", 0.5328, 0.7356, 0.9964], ["Ge", 0.7382, 0.5263, 0.0049], ["O", 0.6462, 0.8269, 0.7071], ["O", 0.9741, 0.2851, 0.947], ["O", 0.2865, 0.8166, 0.5487], ["O", 0.524, 0.4388, 0.7841], ["N", 0.2595, 0.2859, 0.6063], ["O", 0.1249, 0.1446, 0.5387], ["O", 0.259, 0.0281, 0.8152], ["Y", 0.8925, 0.8702, 0.5082], ["Y", 0.775, 0.988, 0.8841], ["O", 0.6736, 0.1969, 0.5808], ["Y", 0.7376, 0.2695, 0.9419], ["O", 0.9853, 0.0082, 0.8807], ["La", 0.1853, 0.0838, 0.7497], ["O", 0.8212, 0.4759, 0.9615], ["O", 0.3042, 0.2654, 0.7527], ["N", 0.7625, 0.266, 0.4772], ["La", 0.4984, 0.5614, 0.655], ["O", 0.8216, 0.8334, 0.611], ["O", 0.6296, 0.6317, 0.9778], ["Y", 0.6393, 0.3366, 0.8383], ["Y", 0.567, 0.0051, 0.6803], ["Y", 0.2092, 0.7602, 0.688], ["Y", 0.4613, 0.7997, 0.7433], ["Y", 0.021, 0.8345, 0.6105], ["O", 0.5563, 0.673, 0.7787], ["O", 0.0224, 0.7711, 0.5452], ["O", 0.9532, 0.4572, 0.6203], ["Y", 0.9802, 0.2167, 0.8774], ["O", 0.4823, 0.0018, 0.4785], ["O", 0.9772, 0.1294, 0.7523], ["O", 0.6528, 0.5804, 0.4426], ["O", 0.697, 0.6128, 0.6374], ["O", 0.1512, 0.1459, 0.678], ["O", 0.4659, 0.4715, 0.4726], ["Y", 0.7621, 0.5845, 0.9023], ["Y", 0.1455, 0.4558, 0.6065], ["La", 0.6805, 0.7129, 0.5764], ["Y", 0.0063, 0.7797, 0.8791], ["Y", 0.9437, 0.1271, 0.6855], ["O", 0.8046, 0.0339, 0.533], ["O", 0.5805, 0.9334, 0.8843], ["O", 0.4619, 0.2606, 0.536], ["Y", 0.5139, 0.2816, 0.7456], ["N", 0.1933, 0.4902, 0.6732], ["O", 0.9465, 0.5665, 0.8876], ["Y", 0.9567, 0.7131, 0.7605], ["Y", 0.1715, 0.0996, 0.6085], ["O", 0.9163, 0.3144, 0.6975], ["Y", 0.7665, 0.0316, 0.6043], ["N", 0.5442, 0.2276, 0.9544], ["N", 0.3807, 0.3892, 0.9825], ["O", 0.4501, 0.3831, 0.8609], ["O", 0.8329, 0.5954, 0.7197], ["Y", 0.2359, 0.8214, 0.8074], ["Y", 0.4305, 0.5636, 0.8235], ["La", 0.2861, 0.9875, 0.5085], ["O", 0.3047, 0.665, 0.7573], ["O", 0.9678, 0.9882, 0.4656], ["N", 0.0607, 0.7197, 0.8176], ["O", 0.8767, 0.8777, 0.9819], ["Y", 0.9235, 0.3176, 0.766], ["N", 0.6971, 0.5222, 0.5478], ["O", 0.461, 0.1747, 0.672], ["O", 0.7333, 0.3435, 0.7754], ["Y", 0.31, 0.7159, 0.9193], ["O", 0.2267, 0.883, 0.7396], ["Y", 0.4945, 0.0279, 0.9332], ["O", 0.751, 0.066, 0.6736], ["O", 0.7013, 0.9655, 0.8189], ["O", 0.0248, 0.7212, 0.9521], ["Y", 0.4733, 0.4369, 0.9211], ["O", 0.5124, 0.204, 0.8078], ["Y", 0.2605, 0.2959, 0.5318], ["O", 0.3474, 0.0446, 0.5788], ["Y", 0.8016, 0.7472, 0.6758], ["Y", 0.7709, 0.398, 0.5947], ["Y", 0.6245, 0.1552, 0.5118], ["O", 0.9734, 0.0385, 0.6185], ["O", 0.4001, 0.1006, 0.8801], ["O", 0.2939, 0.9838, 0.9489], ["O", 0.8872, 0.3388, 0.5443], ["O", 0.7733, 0.1972, 0.8806], ["O", 0.1711, 0.2245, 0.8713], ["Y", 0.4787, 0.2064, 0.6022], ["Y", 0.6988, 0.5507, 0.771], ["O", 0.2852, 0.2513, 0.4703], ["Y", 0.2553, 0.4827, 0.7441], ["O", 0.4332, 0.4228, 0.7043], ["O", 0.6317, 0.1115, 0.4384], ["O", 0.7217, 0.0453, 0.9508], ["O", 0.4626, 0.805, 0.9608], ["Y", 0.0813, 0.5191, 0.8336], ["O", 0.2083, 0.8372, 0.8786], ["O", 0.2008, 0.8866, 0.6336], ["O", 0.2339, 0.4999, 0.5454], ["O", 0.5361, 0.4031, 0.6099], ["O", 0.7763, 0.7507, 0.4789], ["O", 0.1808, 0.5767, 0.8909], ["O", 0.2565, 0.8147, 0.4688], ["O", 0.4824, 0.6702, 0.5895], ["O", 0.4018, 0.7696, 0.6734], ["Y", 0.3238, 0.2669, 0.8304], ["O", 0.0171, 0.7121, 0.6639], ["O", 0.1268, 0.132, 0.9801], ["O", 0.4564, 0.6199, 0.8903], ["O", 0.2347, 0.5925, 0.9684], ["O", 0.5316, 0.9962, 0.7489], ["O", 0.9076, 0.8701, 0.7225], ["O", 0.4341, 0.8234, 0.8167], ["Y", 0.9385, 0.1846, 0.5112], ["O", 0.5733, 0.9528, 0.6143], ["Y", 0.6442, 0.7715, 0.8357], ["Y", 0.3857, 0.8553, 0.6046], ["Y", 0.0623, 0.5261, 0.9394], ["Y", 0.4929, 0.0148, 0.826], ["O", 0.6845, 0.5595, 0.8395], ["Y", 0.8033, 0.4566, 0.4946], ["Y", 0.2138, 0.0355, 0.8858], ["O", 0.981, 0.4337, 0.4667], ["O", 0.0454, 0.4973, 0.7569], ["Y", 0.2927, 0.2937, 0.6752], ["O", 0.132, 0.1106, 0.4358], ["O", 0.7841, 0.7515, 0.7865], ["O", 0.2611, 0.4566, 0.8122], ["O", 0.9695, 0.3487, 0.8302], ["La", 0.4872, 0.4851, 0.544], ["Y", 0.9831, 0.4961, 0.6852], ["N", 0.127, 0.6228, 0.4495], ["Y", 0.7501, 0.9329, 0.7555], ["O", 0.6604, 0.4107, 0.9048], ["O", 0.7976, 0.7818, 0.8832], ["Y", 0.183, 0.6792, 0.5163]]}, "structure_after_r2scan": {"lattice_angstrom": [[11.106, 0.0, 0.0], [0.0, 11.106, 0.0], [0.0, 0.0, 32.784]], "sites_fractional": [["Si", 0.0218, 0.0182, 0.4206], ["Ge", 0.2368, 0.2262, 0.4209], ["Si", 0.032, 0.5138, 0.4292], ["Ge", 0.2165, 0.7339, 0.4212], ["Si", 0.5185, 0.0155, 0.4288], ["Ge", 0.7301, 0.2365, 0.4244], ["Si", 0.522, 0.5121, 0.4286], ["Ge", 0.7353, 0.7171, 0.4243], ["Si", 0.1237, 0.3754, 0.3831], ["Ge", 0.3839, 0.1166, 0.3817], ["Si", 0.1109, 0.8697, 0.3784], ["Ge", 0.3836, 0.6289, 0.3862], ["Si", 0.6129, 0.3715, 0.3823], ["Ge", 0.8797, 0.1307, 0.3821], ["Si", 0.6157, 0.8661, 0.3866], ["Ge", 0.8878, 0.6145, 0.3835], ["Si", 0.0034, 0.2536, 0.3389], ["Ge", 0.2458, 0.9964, 0.3392], ["Si", 0.9951, 0.7444, 0.3375], ["Ge", 0.2524, 0.5013, 0.3411], ["Si", 0.5005, 0.2467, 0.3385], ["Ge", 0.7453, 0.9966, 0.342], ["Si", 0.5002, 0.7492, 0.3398], ["Ge", 0.7459, 0.4971, 0.3405], ["Si", 0.1223, 0.125, 0.2964], ["Ge", 0.3778, 0.375, 0.2964], ["Si", 0.1223, 0.625, 0.2964], ["Ge", 0.3778, 0.875, 0.2964], ["Si", 0.6223, 0.125, 0.2964], ["Ge", 0.8778, 0.375, 0.2964], ["Si", 0.6223, 0.625, 0.2964], ["Ge", 0.8778, 0.875, 0.2964], ["Si", 0.0027, 0.0, 0.2541], ["Ge", 0.2472, 0.25, 0.2541], ["Si", 0.0027, 0.5, 0.2541], ["Ge", 0.2472, 0.75, 0.2541], ["Si", 0.5027, 0.0, 0.2541], ["Ge", 0.7472, 0.25, 0.2541], ["Si", 0.5027, 0.5, 0.2541], ["Ge", 0.7472, 0.75, 0.2541], ["Si", 0.1223, 0.375, 0.2117], ["Ge", 0.3778, 0.125, 0.2117], ["Si", 0.1223, 0.875, 0.2117], ["Ge", 0.3778, 0.625, 0.2117], ["Si", 0.6223, 0.375, 0.2117], ["Ge", 0.8778, 0.125, 0.2117], ["Si", 0.6223, 0.875, 0.2117], ["Ge", 0.8778, 0.625, 0.2117], ["Si", 0.0027, 0.25, 0.1694], ["Ge", 0.2472, 0.0, 0.1694], ["Si", 0.0027, 0.75, 0.1694], ["Ge", 0.2472, 0.5, 0.1694], ["Si", 0.5027, 0.25, 0.1694], ["Ge", 0.7472, 0.0, 0.1694], ["Si", 0.5027, 0.75, 0.1694], ["Ge", 0.7472, 0.5, 0.1694], ["Si", 0.1223, 0.125, 0.127], ["Ge", 0.3778, 0.375, 0.127], ["Si", 0.1223, 0.625, 0.127], ["Ge", 0.3778, 0.875, 0.127], ["Si", 0.6223, 0.125, 0.127], ["Ge", 0.8778, 0.375, 0.127], ["Si", 0.6223, 0.625, 0.127], ["Ge", 0.8778, 0.875, 0.127], ["Si", 0.0023, 0.0016, 0.0825], ["Ge", 0.2458, 0.2477, 0.0841], ["Si", 0.0013, 0.5003, 0.0838], ["Ge", 0.2474, 0.7517, 0.0828], ["Si", 0.5018, 0.9995, 0.0832], ["Ge", 0.748, 0.2511, 0.083], ["Si", 0.5047, 0.5008, 0.086], ["Ge", 0.7464, 0.7529, 0.0852], ["Si", 0.1196, 0.3734, 0.0407], ["Ge", 0.3801, 0.1274, 0.0407], ["Si", 0.1179, 0.8731, 0.038], ["Ge", 0.3912, 0.6312, 0.0435], ["Si", 0.6145, 0.3727, 0.0418], ["Ge", 0.8826, 0.133, 0.038], ["Si", 0.6219, 0.8726, 0.0401], ["Ge", 0.8814, 0.6348, 0.0428], ["Si", 0.0274, 0.2336, 0.9928], ["Ge", 0.2328, 0.0182, 0.9981], ["Si", 0.973, 0.774, 0.9952], ["Ge", 0.2784, 0.4819, 0.0074], ["Si", 0.4761, 0.2705, 0.9967], ["Ge", 0.7662, 0.9844, 0.9987], ["Si", 0.5268, 0.7309, 0.9956], ["Ge", 0.7328, 0.5225, 0.0048], ["O", 0.6323, 0.819, 0.7041], ["O", 0.9762, 0.2875, 0.9489], ["O", 0.2838, 0.8144, 0.5445], ["O", 0.5401, 0.4095, 0.7809], ["N", 0.237, 0.2861, 0.6066], ["O", 0.1048, 0.1446, 0.5388], ["O", 0.2561, 0.003, 0.8119], ["Y", 0.8844, 0.8731, 0.5077], ["Y", 0.7743, 0.9833, 0.8827], ["O", 0.6477, 0.183, 0.5791], ["Y", 0.7326, 0.2635, 0.9414], ["O", 0.9864, 0.0045, 0.8808], ["La", 0.1746, 0.059, 0.7474], ["O", 0.8111, 0.4698, 0.9606], ["O", 0.2869, 0.2508, 0.7536], ["N", 0.7475, 0.2698, 0.4787], ["La", 0.4843, 0.549, 0.6565], ["O", 0.806, 0.8269, 0.611], ["O", 0.629, 0.631, 0.9781], ["Y", 0.6362, 0.3056, 0.8362], ["Y", 0.5348, 0.9819, 0.6763], ["Y", 0.1975, 0.7436, 0.6874], ["Y", 0.464, 0.7825, 0.7421], ["Y", 0.0034, 0.8296, 0.6111], ["O", 0.5546, 0.6419, 0.7701], ["O", 0.0157, 0.7754, 0.5443], ["O", 0.9381, 0.4615, 0.6232], ["Y", 0.9857, 0.2077, 0.8804], ["O", 0.4723, 0.0052, 0.4765], ["O", 0.9788, 0.1101, 0.753], ["O", 0.6515, 0.5813, 0.44], ["O", 0.6845, 0.6012, 0.638], ["O", 0.1338, 0.1313, 0.677], ["O", 0.4649, 0.4762, 0.4716], ["Y", 0.7429, 0.5796, 0.9022], ["Y", 0.1289, 0.4619, 0.6073], ["La", 0.6503, 0.7216, 0.5794], ["Y", 0.002, 0.7538, 0.8779], ["Y", 0.9237, 0.1035, 0.6868], ["O", 0.7916, 0.0331, 0.5328], ["O", 0.58, 0.9208, 0.8827], ["O", 0.4421, 0.2659, 0.5367], ["Y", 0.4866, 0.2554, 0.7428], ["N", 0.1858, 0.5023, 0.6723], ["O", 0.9246, 0.5508, 0.8859], ["Y", 0.9569, 0.7493, 0.7558], ["Y", 0.1518, 0.0942, 0.6079], ["O", 0.9089, 0.2993, 0.6997], ["Y", 0.747, 0.0252, 0.6047], ["N", 0.5405, 0.2159, 0.9541], ["N", 0.3762, 0.3766, 0.9822], ["O", 0.4481, 0.362, 0.8571], ["O", 0.8409, 0.6, 0.7225], ["Y", 0.2276, 0.798, 0.8059], ["Y", 0.4509, 0.5444, 0.8231], ["La", 0.2727, 0.9907, 0.5059], ["O", 0.2966, 0.6674, 0.747], ["O", 0.9649, 0.9916, 0.4657], ["N", 0.048, 0.7051, 0.8141], ["O", 0.8722, 0.8722, 0.982], ["Y", 0.9401, 0.298, 0.7681], ["N", 0.6763, 0.5296, 0.548], ["O", 0.4314, 0.1589, 0.6703], ["O", 0.7664, 0.3506, 0.7881], ["Y", 0.2955, 0.6932, 0.9193], ["O", 0.1413, 0.8506, 0.7422], ["Y", 0.49, 0.0131, 0.932], ["O", 0.7187, 0.0637, 0.6716], ["O", 0.6913, 0.9743, 0.8167], ["O", 0.0125, 0.7099, 0.9528], ["Y", 0.4615, 0.409, 0.9187], ["O", 0.4991, 0.1847, 0.8052], ["Y", 0.2396, 0.2969, 0.5328], ["O", 0.3317, 0.0453, 0.5785], ["Y", 0.7901, 0.7397, 0.6757], ["Y", 0.7542, 0.4154, 0.5975], ["Y", 0.6056, 0.1573, 0.5117], ["O", 0.9537, 0.0324, 0.6185], ["O", 0.3952, 0.0802, 0.8789], ["O", 0.2878, 0.9787, 0.949], ["O", 0.869, 0.3472, 0.5464], ["O", 0.7764, 0.19, 0.8807], ["O", 0.1775, 0.2071, 0.8744], ["Y", 0.4602, 0.2072, 0.602], ["Y", 0.7114, 0.5378, 0.7728], ["O", 0.274, 0.2435, 0.472], ["Y", 0.2543, 0.477, 0.7433], ["O", 0.4143, 0.4041, 0.7031], ["O", 0.6294, 0.1092, 0.4375], ["O", 0.7216, 0.0378, 0.9494], ["O", 0.4554, 0.7938, 0.9588], ["Y", 0.0793, 0.5083, 0.8311], ["O", 0.2041, 0.8179, 0.8763], ["O", 0.183, 0.8804, 0.6305], ["O", 0.2179, 0.5022, 0.5458], ["O", 0.5263, 0.3985, 0.6112], ["O", 0.7772, 0.7525, 0.4755], ["O", 0.151, 0.5777, 0.8901], ["O", 0.244, 0.8199, 0.4666], ["O", 0.4554, 0.6617, 0.5939], ["O", 0.3883, 0.8072, 0.6747], ["Y", 0.3116, 0.2561, 0.8286], ["O", 0.0026, 0.7132, 0.6662], ["O", 0.123, 0.1293, 0.9807], ["O", 0.4359, 0.5912, 0.8919], ["O", 0.2169, 0.5652, 0.9656], ["O", 0.5126, 0.9887, 0.7458], ["O", 0.8806, 0.8986, 0.7136], ["O", 0.4362, 0.8001, 0.813], ["Y", 0.9155, 0.1877, 0.5155], ["O", 0.5635, 0.9242, 0.6098], ["Y", 0.6486, 0.7731, 0.8327], ["Y", 0.3655, 0.8538, 0.6029], ["Y", 0.0364, 0.5124, 0.9398], ["Y", 0.4796, 0.9984, 0.8249], ["O", 0.6637, 0.5711, 0.8399], ["Y", 0.7877, 0.4624, 0.4955], ["Y", 0.2086, 0.0158, 0.8851], ["O", 0.964, 0.4462, 0.4663], ["O", 0.0555, 0.4626, 0.7551], ["Y", 0.2677, 0.2833, 0.6745], ["O", 0.1407, 0.0961, 0.4328], ["O", 0.7746, 0.7689, 0.7811], ["O", 0.2679, 0.4611, 0.8113], ["O", 0.0019, 0.3264, 0.8304], ["La", 0.4701, 0.4856, 0.544], ["Y", 0.9745, 0.4853, 0.6895], ["N", 0.125, 0.6207, 0.4477], ["Y", 0.7257, 0.942, 0.7513], ["O", 0.6519, 0.3988, 0.9023], ["O", 0.796, 0.7765, 0.8802], ["Y", 0.1722, 0.6812, 0.5147]]}, "definitions": "The barrier for holes is the channel's valence edge less the insulator's, and that for electrons is the insulator's conduction edge less the channel's. By our own rule, the glass's valence edge passes over one filled level for every 20 anions, which in oxides usually puts it 0.2 to 0.7 eV under the highest, and with nitrogen can put it further. Its conduction edge passes over up to as many empty levels that are spread over fewer than ten atoms.", "run_times": ["r²SCAN and HSE06 on the channel's crystal in our DFT code (8 atoms): 40 s on 16 vCPUs (AMD EPYC).", "melt, quench and vibrations of the glass with PET-MAD, 6 runs (97 atoms): 1,808 to 3,232 s each on 4 vCPUs (AMD EPYC).", "r²SCAN relaxation of the glass in our DFT code, 6 runs (97 atoms): 162 to 322 s each on 16 vCPUs (AMD EPYC, Intel Xeon).", "levels of the glass in our DFT code, once with HSE06 and twice with dielectric-dependent PBE0, 6 runs (97 atoms): 227 to 491 s each on 16 vCPUs (AMD EPYC, Intel Xeon).", "melt and quench of the insulator on the channel with PET-MAD, 10 runs (220 atoms): 570 to 2,339 s each on 16 vCPUs (AMD EPYC, Intel Xeon).", "r²SCAN relaxation of the stack in our DFT code, 10 runs (220 atoms): 205 to 531 s each on 16 vCPUs (AMD EPYC, Intel Xeon)."]}